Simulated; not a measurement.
{"formula": "Ru2FeSn", "space_group": "Fm-3m", "property": "magnetic ground state among collinear orders", "method": {"name": "r²SCAN", "program": "dft", "known_error": "On metals of V to Ni other than oxides and halides in our tests, it told rightly whether a magnet has a net moment or is an antiferromagnet in 82 of 96, made strong magnets' net moments 14% too large on average, and gave moments to 13 of 22 that have no magnetic order."}, "notes": ["The moments are spins alone, and a site's is that within a sphere whose radius is about 0.4 of its atom's shortest bond.", "The values with spin–orbit coupling rest on a further run, with no atom moved and the spins started along c. All the others leave it out.", "The polarisation is averaged over about 0.1 eV.", "Moments that are too large can reverse the polarisation's sign, as they do in iron.", "In our tests r²SCAN made most magnetic metals' net moments too large, a few by over half. A weak moment can be several times too large, and even a large one may not be real."], "caution": "Some of these results are doubtful; see the notes after them.", "structure": {"cell": {"a": 6.184}, "sites": [["Ru", "8c", 0.25, 0.25, 0.25], ["Fe", "4a", 0, 0, 0], ["Sn", "4b", 0.5, 0.5, 0.5]], "relaxed_in": "r²SCAN", "starting_structure": "a measured one from the Crystallography Open Database"}, "values": {"magnetic_order": "ferromagnetic", "kind_of_order_is_decided_in_this_method": true, "net_moment_μB_per_formula_unit": 4.35, "magnetisation_T": 0.86, "site_moments_μB": {"Ru": 0.56, "Fe": 3.35}, "spin_polarisation_at_fermi_level_percent": 8, "with_spin_orbit": {"sizes_of_spin_moments_μB": {"Ru": 0.55, "Fe": 3.35}, "net_spin_moment_μB_per_formula_unit": 4.34}, "without_it_on_the_same_k_points": {"sizes_of_spin_moments_μB": {"Ru": 0.55, "Fe": 3.35}, "net_spin_moment_μB_per_formula_unit": 4.34}, "list_of_orders": [{"order": "parallel spins", "energy_meV_per_magnetic_atom": 0}, {"order": "spins opposed in 1/4 of the Fe–Fe pairs at 4.37 Å and half at 6.18 Å", "energy_meV_per_magnetic_atom": 65}, {"order": "spins opposed in half of the Fe–Fe pairs at 4.37 Å and all at 6.18 Å", "energy_meV_per_magnetic_atom": 135}, {"order": "spins opposed in 2/3 of the Fe–Fe pairs at 4.37 Å and 1/3 at 6.18 Å", "energy_meV_per_magnetic_atom": 180}]}, "measured": ["The measured magnetic order of its Fe atoms is ferromagnetic, at 15 K, by neutron diffraction, on a polycrystal (McCalla et al., arXiv:2105.06629, 2021).", "The measured ordered moment of its Fe atoms is 3.16 μB, at 15 K, by neutron diffraction, on a powder (Douglas et al., Physical Review B, 2016).", "A real order can be non-collinear, or repeat over a longer distance than any of the few arrangements that are calculated.", "An ordered moment that is measured by neutrons includes the orbital part, and in an antiferromagnet is lowered by zero-point fluctuations of the spins, while a calculated one is the spin within a sphere.", "Measured: ordered moment 0.4 μB (for Ru, 15 K, neutron powder diffraction).", "Measured: saturation moment per atom 0.825 μB (Heusler, 77 K, in a field of 7 kOe)."], "ground_state": {"method": "r²SCAN", "program": "dft", "energy_above_hull_meV_per_atom": 0}, "notes_on_the_results": {"notes": ["By their coarse meshes of k-points, the list's energies can be several meV off.", "This is the lowest state found from seven collinear starts. The list's distances and energies, per Fe, are from rougher runs with fewer k-points, on the structure relaxed from parallel spins. With the two compared states relaxed and with the full k-points, the best other state of short period lies 135 meV per Fe higher. An order that turns over less often, as with two layers up and two down, lies closer to parallel spins, at +63 meV per Fe with the full k-points, but isn't counted as the best other state. The list leaves out further states, from +186 up."]}}